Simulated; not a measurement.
{"formula": "Ti4Nb3Bi", "space_group": "P4/mmm", "property": "plasma frequency and Fermi velocity", "method": {"name": "r²SCAN", "program": "The DFT code and BoltzTraP2 26.3.1", "known_error": "In our tests on 28 metals, its plasma frequencies missed the measured ones by 13% in the median and were mostly too high, most of all in the magnets Fe and FeSn, at 1.7 and 2.6 times the measured."}, "notes": ["BoltzTraP2 interpolated the bands from 354 irreducible k-points. The sums over the Fermi surface are at 300 K, without spin–orbit coupling. The plasma frequency is Drude's, unscreened. All electrons are taken to have one mean free path λ, which isn't calculated. Correlations that make electrons heavier are left out.", "These are the figures of the magnetic order that is given, and can change much with that order.", "The remaining notes are on the crystal's structure and ground state.", "r²SCAN can give a metal moments that are too large, or that the real one lacks, and can choose the wrong order."], "values": {"plasma_frequency_eV": 2.56, "rms_fermi_velocity_1e5_m_per_s": 2.45, "resistivity_times_mean_free_path_1e-16_ohm_m2": 20.7, "lowest_plasma_frequency_eV": 2.44, "highest_plasma_frequency_eV": 2.62, "resistivity_times_mean_free_path_along_best_axis_1e-16_ohm_m2": 19.8, "resistivity_times_mean_free_path_along_worst_axis_1e-16_ohm_m2": 23.0}, "structure": {"cell": {"a": 4.731, "c": 6.556}, "sites": [["Ti", "4i", 0, 0.5, 0.2349], ["Nb", "1a", 0, 0, 0], ["Nb", "1b", 0, 0, 0.5], ["Nb", "1c", 0.5, 0.5, 0], ["Bi", "1d", 0.5, 0.5, 0.5]], "relaxed_in": "r²SCAN", "starting_structure": "a calculated one from the Alexandria database"}, "ground_state": {"method": "r²SCAN", "program": "dft", "energy_above_hull_meV_per_atom": 55, "magnetic_order": "antiferromagnetic"}, "notes_on_the_results": {"notes": ["The plasma frequency is 2.62 eV in the ab plane and 2.44 along c, with a root mean square of 2.56. On their own k-mesh, these sums have 0.76 states per eV and atom at the Fermi level.", "The resistivity times λ is 19.8 × 10⁻¹⁶ Ω m² in the ab plane and 23.0 along c, with a harmonic mean of 20.7."]}, "run_times": {"this_property": ["r²SCAN single point with band energies, 5 runs (8 atoms, 640 k-points, spin-polarised): from 20 s (bands at 60 k-points) to 45 s (bands at 320 k-points) on 16 vCPUs (AMD EPYC), summing to 2.5 min.", "BoltzTraP2, band interpolation and Boltzmann transport, 3 runs (8 atoms, 16 bands): from 5 s (60 irreducible k-points) to 6 s (354 irreducible k-points) on 4 vCPUs (AMD EPYC), summing to 17 s.", "Together these used 41 vCPU-minutes."]}}